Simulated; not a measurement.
{"formula": "GdSi", "space_group": "Pnma", "property": "orbital make-up of the electronic states", "method": {"name": "r²SCAN, with Löwdin's projections of the states", "program": "our DFT code", "known_error": "In our tests on 61 crystals, our DFT code and VASP agreed within 0.05 eV on a centre and 1 point on a share nine times in ten, but another choice of orbitals often changes a share by 10 to 60% of itself, and typically moves a centre by 0.1 eV, or by 0.3 for an early metal's d and 0.7 for a metal's p."}, "notes": ["Our DFT code projects the states on free atoms' orbitals, made orthogonal by Löwdin's method, and our own script averages over energy, so counts and shares are approximate.", "A shell's centre is the mean energy of the middle 80% of its filled states, over all its element's atoms, and its marks are the means around their 10% and 90% points. Its count includes its share of the bonds, so a formally empty shell has one too.", "r²SCAN puts Gd's filled 4f states about 3 eV too high, and its empty ones too low.", "Energies are from the Fermi level, and states are counted down to −12 eV, or −17 for Gd 5d and Si 3p. A shell may have gaps between its marks, so its centre is a mean and needn't be a level. Weight in a distant band can pull a mark far out, and the centre too.", "Densities of states are of both spins, and are converged to about 5%, except beside narrow peaks and in dips. Those at the Fermi level are averaged over about 0.1 eV, so beside a steep edge they take in its tail.", "The rest of the states lies in shells that aren't named, such as most elements' outer s, or in no orbital, as between the atoms. Most metals' empty p shells aren't projected on, so their neighbours' counts and shares take in part of that weight.", "The d shell of Gd is wide enough to take in part of the neighbours' states, so its weight in the filled states and at the Fermi level can be too high.", "These states are calculated without spin–orbit coupling, which would split Gd 4f.", "The remaining notes are on the crystal's structure and ground state.", "A real form can lie above another if it is made at high pressure or temperature. DFT can also misrank two forms, as r²SCAN puts rutile above anatase, and hcp Co above bcc.", "r²SCAN can choose the wrong magnetic order in a metal."], "caution": "The crystal's structure or ground state is in some doubt; see the notes after the results.", "values": {"filled_shells": {"Gd 5d": {"electrons_per_atom": 2.3, "centre_eV": -2.02, "lower_mark_eV": -6.7, "upper_mark_eV": -0.3}, "Gd 4f": {"electrons_per_atom": 7.0, "centre_eV": -5.12, "lower_mark_eV": -5.2, "upper_mark_eV": -5.1}, "Si 3p": {"electrons_per_atom": 2.9, "centre_eV": -2.88, "lower_mark_eV": -6.4, "upper_mark_eV": -1.2}}, "states_at_the_fermi_level_per_eV_per_atom": 0.32, "mean_states_per_eV_per_atom_in_ranges_from_the_fermi_level": {"−1.5 to 0 eV": 0.49, "−0.3 to 0 eV": 0.48, "0 to 0.3 eV": 0.37, "0 to 1.5 eV": 0.53}, "shares_at_the_fermi_level_percent": {"Gd 5d": 73, "Si 3p": 16, "Gd 4f": 3, "the rest": 8}, "states_at_the_fermi_level_per_eV_per_atom_of_its_element": {"Gd 5d": 0.46, "Gd 4f": 0.018, "Si 3p": 0.1}}, "structure": {"cell": {"a": 8.016, "b": 3.869, "c": 5.76}, "sites": [["Gd", "4c", 0.1788, 0.25, 0.1143], ["Si", "4c", 0.037, 0.25, 0.6248]], "relaxed_in": "r²SCAN", "starting_structure": "a measured one from the Crystallography Open Database"}, "ground_state": {"method": "r²SCAN", "program": "our DFT code", "energy_above_hull_meV_per_atom": 13, "magnetic_order": "antiferromagnetic", "kind_of_order_is_decided_in_this_method": false}, "notes_on_the_results": {"notes": ["Within 1.5 eV of the Fermi level the density of states, per eV and atom and averaged over about 0.1 eV, is highest (0.88) at the upper end of that range. Within 1.5 eV of the Fermi level it is lowest (0.27) at −1.00 eV.", "The remaining notes are on the crystal's structure and ground state.", "The crystal lies 13 meV per atom above another structure of this formula, one built by analogy with a form of YSi, in space group Cmcm.", "The magnetic order is undecided, since the lowest states are too close to rank with confidence."]}, "run_times": {"this_property": ["Our DFT code, r²SCAN single point with density of states (16 atoms, 150 k-points, 864-point k-mesh for the density of states, spin-polarised): 94 s on 16 vCPUs (AMD EPYC)."]}}